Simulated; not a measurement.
{"formula": "Na6CdCl8", "space_group": "Fm-3m", "property": "phonon spectrum", "method": {"name": "harmonic phonons by finite displacements in r²SCAN", "program": "The DFT code for the forces and phonopy 4.13 for the interpolation, with our own scripts for the force constants and sums", "known_error": "In our tests of r²SCAN on insulators without moments, the highest optical frequency at Γ, without any longitudinal shift, was typically 1.3% from the measured one (91 crystals) and the entropy at 298 K 1.2% (62), with nine in ten within about 6 and 4%, but one soft polar mode was 30% too low."}, "notes": ["The force constants are from frozen waves at 6 distinct wavevectors, on a superlattice that is at least 22 Å across.", "The LO–TO splitting is from Born charges and ε∞ found by perturbation theory with r²SCAN.", "The optical frequencies at Γ are without the shift of the longitudinal modes.", "The sums over the modes are given whether or not the crystal survives to each temperature, and leave out anharmonicity and thermal expansion.", "An instability between the calculated wavevectors could be missed, as could a weak one to a uniform strain.", "The Debye temperature is that of a Debye spectrum with the same mean frequency, and can lie far from the usual one, which rests on the sound waves.", "The dispersion's lines are in the reciprocal axes of the conventional cell, and run from Γ up to the wave that doubles the primitive cell. A point with * is interpolated, which is least sure for the lowest branches, and can make a real mode imaginary. At ζ = 0 the longitudinal modes have their shift for that direction.", "The remaining notes are on the crystal's structure and ground state.", "The gap of a halide in r²SCAN is typically 25 to 35% too narrow, by our tests."], "structure": {"cell": {"a": 11.217}, "sites": [["Na", "24d", 0, 0.25, 0.25], ["Cd", "4a", 0, 0, 0], ["Cl", "8c", 0.25, 0.25, 0.25], ["Cl", "24e", 0.2361, 0, 0]], "relaxed_in": "r²SCAN", "starting_structure": "a calculated one from the Materials Project"}, "values": {"has_imaginary_modes": false, "highest_frequency_cm-1": 253, "optical_frequencies_at_gamma_cm-1": [72, 72, 72, 80, 80, 80, 120, 120, 120, 125, 125, 125, 126, 126, 126, 133, 133, 136, 136, 136, 142, 142, 171, 171, 171, 179, 179, 179, 181, 181, 181, 183, 183, 183, 192, 192, 192, 213, 213, 213, 216, 222], "highest_longitudinal_frequency_at_gamma_cm-1": 253, "frequencies_at_zone_boundary_cm-1": {"L": [47, 47, 66, 79, 79, 82, 84, 84, 106, 107, 111, 111, 119, 119, 121, 133, 135, 135, 140, 140, 144, 144, 148, 157, 162, 162, 166, 166, 172, 172, 172, 172, 175, 185, 185, 185, 191, 194, 194, 199, 199, 200, 213, 241, 243], "X": [51, 51, 54, 54, 66, 96, 96, 96, 96, 99, 120, 123, 123, 123, 124, 124, 130, 136, 139, 142, 144, 148, 149, 149, 162, 163, 170, 170, 176, 176, 183, 183, 183, 185, 185, 188, 194, 195, 195, 202, 204, 204, 205, 208, 224]}, "dispersion_cm-1": {"(ζ, 0, 0)": {"ζ = 0": [0, 0, 0, 72, 72, 72, 81, 81, 81, 121, 121, 121, 125, 125, 125, 126, 126, 126, 133, 133, 137, 137, 137, 142, 142, 171, 171, 177, 179, 179, 181, 181, 181, 183, 183, 183, 192, 192, 192, 213, 213, 213, 216, 222, 253], "ζ = 1/2": [31, 31, 53, 67, 67, 86, 86, 92, 103, 109, 109, 110, 120, 124, 124, 125, 125, 128, 133, 137, 142, 154, 154, 159, 160, 160, 161, 173, 176, 176, 177, 177, 180, 180, 184, 188, 188, 191, 191, 203, 211, 211, 218, 220, 241], "ζ = 1": [51, 51, 54, 54, 66, 96, 96, 96, 96, 99, 120, 123, 123, 123, 124, 124, 130, 136, 139, 142, 144, 148, 149, 149, 162, 163, 170, 170, 176, 176, 183, 183, 183, 185, 185, 188, 194, 195, 195, 202, 204, 204, 205, 208, 224]}, "(ζ, ζ, 0)": {"ζ = 0": [0, 0, 0, 72, 72, 72, 81, 81, 81, 121, 121, 121, 125, 125, 125, 126, 126, 126, 133, 133, 137, 137, 137, 142, 142, 171, 171, 177, 179, 179, 181, 181, 181, 183, 183, 183, 192, 192, 192, 213, 213, 213, 216, 222, 253], "ζ = 1/2": [44, 46, 60, 72, 74, 80, 94, 94, 99, 106, 108, 113, 117, 118, 118, 127, 136, 139, 142, 144, 147, 147, 147, 159, 159, 159, 163, 163, 172, 176, 177, 177, 182, 182, 183, 186, 186, 190, 193, 199, 201, 208, 222, 224, 241], "ζ = 1": [51, 51, 54, 54, 66, 96, 96, 96, 96, 99, 120, 123, 123, 123, 124, 124, 130, 136, 139, 142, 144, 148, 149, 149, 162, 163, 170, 170, 176, 176, 183, 183, 183, 185, 185, 188, 194, 195, 195, 202, 204, 204, 205, 208, 224]}, "(ζ, ζ, ζ)": {"ζ = 0": [0, 0, 0, 72, 72, 72, 81, 81, 81, 121, 121, 121, 125, 125, 125, 126, 126, 126, 133, 133, 137, 137, 137, 142, 142, 171, 171, 177, 179, 179, 181, 181, 181, 183, 183, 183, 192, 192, 192, 213, 213, 213, 216, 222, 253], "ζ = 1/4*": [31, 31, 47, 73, 73, 81, 81, 89, 89, 112, 112, 112, 118, 118, 127, 131, 131, 134, 139, 139, 143, 143, 147, 152, 152, 158, 168, 168, 173, 173, 179, 179, 180, 185, 187, 187, 189, 189, 190, 208, 208, 208, 216, 228, 250], "ζ = 1/2": [47, 47, 66, 79, 79, 82, 84, 84, 106, 107, 111, 111, 119, 119, 121, 133, 135, 135, 140, 140, 144, 144, 148, 157, 162, 162, 166, 166, 172, 172, 172, 172, 175, 185, 185, 185, 191, 194, 194, 199, 199, 200, 213, 241, 243]}}, "density_of_states": {"bin_width_cm-1": 20, "percent_of_modes": [0, 1, 4, 6, 7, 11, 13, 12, 18, 16, 7, 3, 1]}, "mean_frequency_cm-1": 146, "mean_frequency_by_element_cm-1": {"Na": 154, "Cd": 100, "Cl": 146}, "debye_temperature_of_the_mean_frequency_K": 280, "widest_gap_cm-1": 0, "zero_point_energy_meV_per_atom": 27.2, "vibrational_free_energy_meV_per_atom": {"50 K": 27, "100 K": 22, "200 K": 1, "298 K": -31, "600 K": -173, "1000 K": -422}, "vibrational_entropy_J_per_K_mol_atoms": {"50 K": 3.8, "100 K": 12.6, "200 K": 26.7, "298 K": 36.0, "600 K": 53.1, "1000 K": 65.7}, "isochoric_heat_capacity_J_per_K_mol_atoms": {"50 K": 8.0, "100 K": 17.3, "200 K": 22.6, "298 K": 23.8, "600 K": 24.7, "1000 K": 24.8}, "isochoric_specific_heat_at_298_K_J_per_g_K": 0.67, "mean_on_site_force_constant_N_per_m": {"Na": 35, "Cd": 92, "Cl": 49}, "rms_displacement_along_one_axis_at_298_K_Å": {"Na": 0.149, "Cd": 0.129, "Cl": 0.134}, "rms_displacement_along_one_axis_at_0_K_Å": {"Na": 0.074, "Cd": 0.046, "Cl": 0.062}}, "ground_state": {"method": "r²SCAN", "program": "dft", "energy_above_hull_meV_per_atom": 0, "magnetic_order": "none"}, "notes_on_the_results": {"notes": ["The zone's boundary is listed only where a wave doubles the cell. The softest mode there has 52% of its kinetic energy on Cd and 40% on Cl, and moves the atoms mostly across the wavevector. Cd moves furthest.", "The spectrum has no gap wider than 6 cm⁻¹."]}, "run_times": {"this_property": ["r²SCAN single point, 7 runs (15 atoms, 32 k-points): 8 to 18 s each on 4 vCPUs (AMD EPYC), summing to 1.8 min.", "r²SCAN single point, 27 runs: from 7 s (30 atoms, 16 k-points) to 23 s (60 atoms, 8 k-points) on 16 vCPUs (AMD EPYC), summing to 7.1 min.", "r²SCAN DFPT permittivity and Born charges with their ground state (15 atoms, 3×3×3 k-mesh, further k-points of its own for the field's response): 25 s on 4 vCPUs (AMD EPYC).", "phonopy, phonon spectrum and thermal properties from given force constants (15 atoms): 3 s on 4 vCPUs (AMD EPYC).", "phonopy, phonon density of states from given force constants (15 atoms): 3 s on 4 vCPUs (AMD EPYC).", "phonopy, phonon dispersion from given force constants (15 atoms): 2 s on 4 vCPUs (AMD EPYC).", "Together these used 2.0 vCPU-hours."]}}